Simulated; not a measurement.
{"formula": "Ba2CaUO6", "space_group": "P2_1/c", "property": "refractive index and optical absorption", "method": {"name": "r²SCAN with spin–orbit coupling, by independent particles, with the shift that would give HSE06's gap without the coupling, and without excitons, local fields or phonons", "program": "dft", "known_error": "In our tests it missed 15 measured gaps of compounds of Tl, Pb or Bi by 0.4 eV on average, mostly too low, and eight refractive indices were 4% too high."}, "notes": ["Each transition is smeared by 0.1 eV, which limits how well an onset is placed.", "The remaining notes are on the crystal's structure and ground state.", "Where empty 5f levels set the gap, that in r²SCAN can be far narrower than a hybrid functional's, and we haven't tested it against measurement.", "With spin–orbit coupling a gap in r²SCAN is usually too narrow, so it needn't be nearer the real one than the gap without."], "caution": "Some of these results are doubtful; see the notes after them.", "values": {"refractive_index_at_long_wavelengths": 1.94, "electronic_permittivity": 3.77, "refractive_index_at_589_nm": 1.98, "refractive_index_at_589_nm_by_polarisation": {"along b": 1.97, "at 46° from c": 1.97, "at 10° from a": 1.99}, "birefringence_at_long_wavelengths": 0.016, "birefringence_at_589_nm": 0.017, "abbe_number": 36, "onset_of_direct_absorption_at_1_per_μm_eV": 4.09, "onset_above_band_gap_eV": 0.27, "onset_of_direct_absorption_at_10_per_μm_eV": 5.5, "direct_absorption_at_589_nm_per_μm": 0, "efficiency_of_an_ideal_solar_cell_0.5_μm_thick_by_direct_absorption_percent": 0.1}, "structure": {"cell": {"a": 6.17, "b": 6.131, "c": 10.623, "beta": 125.37}, "sites": [["Ba", "4e", 0.2552, 0.0179, 0.7496], ["Ca", "2a", 0, 0, 0], ["U", "2d", 0.5, 0, 0.5], ["O", "4e", 0.1937, 0.012, 0.2649], ["O", "4e", 0.2792, 0.7141, 0.0367], ["O", "4e", 0.3271, 0.2402, 0.0396]], "relaxed_in": "r²SCAN", "starting_structure": "a calculated one from the Materials Project"}, "ground_state": {"method": "r²SCAN", "program": "dft", "energy_above_hull_meV_per_atom": 0, "magnetic_order": "none"}, "notes_on_the_results": {"notes": ["Every transition is moved up by 1.68 eV, which without the coupling would make the least direct gap 4.15 eV, as in HSE06. The coupling narrows r²SCAN's least direct gap by 0.31 eV, to 2.15 eV, which the shift makes 3.84 eV. It narrows r²SCAN's band gap by 0.31 eV, and the same change turns the 4.13 eV in HSE06 into 3.82 eV.", "The polarisations' onsets lie close together: their spread, from where one reaches 1 per μm to where all do, is 0.06 eV.", "Up to 11 eV, the mean ε₂, smoothed, has peaks of 3.1 at 5.8 eV, 2.7 at 7.0 eV, 4.9 at 8.0 eV and 6.9 at 9.4 eV.", "Without the coupling, by the same functional and shift, absorption would reach 1 per μm at 4.81 eV, which is 0.68 eV above its band gap of 4.13 eV; the spread between polarisations would be 0.12 eV; the index at 589 nm would be 1.98; the Abbe number would be 36.3; a film's efficiency would be 0.0%.", "With an empty 5f shell, the real absorption can begin far under HSE06's gap. UO₃'s begins about 1 eV under it (Wei et al., Chem. Sci. 16, 6744, 2025), and uranyl salts absorb from 2.5 eV (Skrodzki et al., Sci. Rep. 8, 11629, 2018), though our HSE06 gives UO₂F₂ a gap of 5.0 eV. r²SCAN misplaces the f levels of uranium, so the transitions from or to them are unreliable."]}, "run_times": {"this_property": ["r²SCAN single point (20 atoms, 36 k-points): 10 s on 4 vCPUs (AMD EPYC).", "HSE06 single point with band energies (20 atoms, 36 k-points, bands at 7 k-points): 2.4 min on 16 vCPUs (AMD EPYC).", "r²SCAN+SOC single point with band energies (20 atoms, 36 k-points, with a search for the band edges over many further k-points): 9.6 min on 16 vCPUs (AMD EPYC).", "r²SCAN+SOC single point with independent-particle optics (20 atoms, 96 k-points, 768-point k-mesh for the optics, 242 empty bands): 39 min on 32 vCPUs (AMD EPYC).", "r²SCAN single point with independent-particle optics (20 atoms, 96 k-points, 768-point k-mesh for the optics, 121 empty bands): 3.6 min on 16 vCPUs (AMD EPYC).", "r²SCAN single point with independent-particle optics (20 atoms, 60 k-points, 121 empty bands): 11 min on 4 vCPUs (AMD EPYC).", "Together these used 26 vCPU-hours."]}}